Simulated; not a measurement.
{"title": "Selective deposition: a molecule's loss from a full layer of MeSO₃H [methanesulfonic acid] on amorphous SiO₂ with 4.1 OH per nm², by H₂O [water]", "notation": "A star marks what is bound to the surface. Where an atom or a bond is called the face's, it may be the layer's.", "scope": "Only a few sorts of loss were searched, and “the by-product” is whatever leaves the layer. No other isomer of what leaves was searched.", "series": [{"series": "Selective deposition: a molecule's loss from a layer of MeSO₃H [methanesulfonic acid] on each surface, by H₂O [water]", "what_changes": "the surface"}, {"series": "Selective deposition: a molecule's loss from a layer of each inhibitor on amorphous SiO₂ with 4.1 OH per nm², by H₂O [water]", "what_changes": "the inhibitor"}, {"series": "Selective deposition: a molecule's loss from a layer of MeSO₃H [methanesulfonic acid] on amorphous SiO₂ with 4.1 OH per nm², by each co-reactant", "what_changes": "the co-reactant"}], "method": {"slab": "The slab was cut from a glass that the learned potential PET-MAD-S 1.6 quenched from the melt, and that r²SCAN+rVV10 relaxed to zero stress. Its lower part is held, and the cut bonds there are capped with H or OH. That potential chose which silanols to condense, and annealed the top, and r²SCAN+rVV10 then chose among several forms. It carries a layer of CH₃SO₃ from MeSO₃H, held by O–Si bonds, in place of some of the face's OH (MeSO₃H + OH* → CH₃SO₃* + H₂O), with 5 in the cell, or 3.4 per nm². Learned potentials proposed that packing, and it's full by our own criterion. For each sort of loss up to three molecules were tried, from the half that the potential finds better held (or the nearest pairs, for a disulfide), and the easiest is given. A weaker one may go sooner, and the last ones later. For this record DFT relaxed all but the 34 held atoms of the slab's 131 (Si₂₉C₅H₂₂S₅O₇₀), in a periodic cell of 12.05 by 12.04 Å at 91° (1.45 nm²) that is 30 Å high.", "dft": "Plane-wave PAW DFT, with a cutoff of 540 eV (around which the plane waves fade out), the Γ point alone, Gaussian smearing of 0.01 eV and a dipole correction. Each gas is one molecule in a box, at the same cutoff. Structures were converged on r²SCAN+rVV10's own forces, to 0.03 eV/Å unless a doubt says otherwise, by our optimiser, in which a learned potential only chooses the next point. Each energy is then a single point with a search for lower electronic states, magnetic ones included. The values in HSE06-D3(BJ), optB88-vdW, rev-vdW-DF2 and ωB97M-V are such single points on r²SCAN+rVV10's structures, and not those methods' own minima or saddles.", "search_for_poses": "The bound state is the lowest unreacted one that the searches for reactions met, so only places near the reacting sites were tried.", "search_for_reactions": "The sorts of reaction were chosen by rule, from the molecule's groups and the face's sites. Each was searched with the potential PET-MAD (PET-MAD-S 1.6, learned from r²SCAN without spin), with D3(BJ) added, from many docked starts at a few sites of each kind, by climbing from half-made bonds and by driving them. DFT followed the likeliest paths of the likeliest sorts, going by their tops and by how firmly their products are held. A product is its own path's, and a lower one may lie at another site. A saddle has a negative curvature in DFT, and was followed down on both sides. No barrier was searched for between the gas, the bound state and a path's own start. A lower path, or another reaction altogether, may exist.", "warnings": "The optimiser's points go through the program's interface for dynamics, which can warn of a trajectory's energy whenever the search jumps to an unrelated structure. A real change of electronic state at a given structure shows against its single point, and is then listed as a doubt.", "states": "All of these are r²SCAN+rVV10's, unless a key names another method. An atom's number is its place in the cell, and a bonded neighbour is any atom within about 1.3 times the sum of the covalent radii, which at a saddle can be a mere contact. Energies count from the surface before the step, with any arriving gas far away. An imaginary wavenumber is from DFT's curvature along a direction that the optimiser's model gave, so its size is a lower limit. A slab's gap and edges are those of the whole thin slab at its k-points, surface states and underside included, so they aren't the material's own. Where a molecule has no bound empty level, its LUMO is a state of its box. The dipole is the whole cell's, and is positive where its positive end is on top. Lists of vibrations hold the other atoms still, and so can give a smaller imaginary one. Positions are those of the molecule and the atoms that hold it, with the vacuum along +z."}, "known_errors": ["This method's transition states missed our check against measurements: r²SCAN+rVV10 put 18 of 19, mostly of small molecules on silicon and metals, lower against the gas than experiments do, and was off by 0.38 eV on average (76% of their mean size, or 3.7 decades in a rate at 250 °C), and rev-vdW-DF2 by 0.30 eV (59%). A second check judged r²SCAN+rVV10's mean errors by pass marks that we fixed beforehand. Its measurements are mostly of small molecules, and its desorptions mostly of weakly bound ones, near 200 K. The 55 free-energy barriers to desorption from metals were 22% off, mostly too high, which passes, but is no better than guessing one value for all (rev-vdW-DF2 was 30% off, mostly too low, and misses). Without Au and Ag r²SCAN+rVV10's error is 32%, which would miss. The 31 on bare oxides and graphite were 18% off, which passes (rev-vdW-DF2 was 29% off, and misses). The 20 prefactors of desorption were 1.5 decades off, mostly too high, which only just passes, but is no better than guessing one value for all. The 16 free-energy barriers to a first reaction on metals were 26% off, mostly too low, which misses (rev-vdW-DF2 was 26% off, mostly too low, and misses). The 14 free-energy barriers to a layer's decomposition on metals were 51% off, mostly too high, which misses, and is no better than guessing one value for all (rev-vdW-DF2 was 50% off, and misses). The worst was four times too high, in a perfect layer that left its fragments no free site, and 3 more layers gave no value. The 10 chances that a precursor reacts at a collision were 4.2 decades off, too high in 8, which misses, and is no better than guessing one value for all (rev-vdW-DF2 was 4.0 decades off, too high in 8, and misses). About half of those references are our estimates from the dose that saturates a face, whereas the calculation is for its best site. The 12 chances that H₂ or CH₄ reacts at a collision with a metal were 1.6 decades off, too high in 12, which passes (rev-vdW-DF2 was 1.0 decades off, too high in 10, and passes). The 43 full layers' densities were 27% off, which misses. On metals the outcome was right for 42 of 43 molecules that react on heating, and 18 of 27 that leave whole, which misses. Another 5 of its slowest cases hadn't ended. No rate was checked for a precursor of Mo, Ru or Hf, on a native oxide, or for any precursor on a layer.", "Outside the rates, energies are electronic ones, extrapolated to no smearing, with no zero-point, thermal or entropy terms and no spin–orbit coupling. They hold for this slab and coverage, and the slab's size wasn't varied for this case.", "The layer is one small, perfect patch, and its neighbours' rearranging adds noise to every energy. A molecule beside a gap, a step or an earlier loss may go much sooner. One that has made further bonds to the face or to its neighbours, which this layer leaves out, may go much later.", "These are calculated steps on ideal slabs, and no forecast of whether or where a film grows, even where the methods agree. A rule that we built on such steps called 22 of 50 published cases of selective deposition rightly (44%), where always saying “no selectivity” gets 25.", "The SiO₂ slab isn't in its lowest form. The values here count from the slab as it was prepared, unless they say otherwise."], "doubts": ["This is one patch of 1.5 nm² of one glass, whose sites differ from each other and from other patches'. It has strained small rings, and hollows about 5 Å deep.", "Some of these results are doubtful; see the notes after them."], "binding": {"value": {"quantity": "adsorption energy, which is negative where it binds. With its sign turned it's the barrier to desorption, if none lies in the way of adsorption", "eV": {"r²SCAN+rVV10": -0.6, "HSE06-D3(BJ)": -0.57, "optB88-vdW": -0.63, "rev-vdW-DF2": -0.54, "ωB97M-V": -0.58}, "agreement": "The slab's 5 methods with dispersion agree on the sign, and span 0.09 eV, or 15% of r²SCAN+rVV10's value."}, "held_by": "2 hydrogen bonds between its H and the face's O", "shortest_distances_Å": {"its H to the face's O": 1.99}, "states": {"the surface alone": {"bonded_neighbours_Å": {"O94": "S93 1.44", "O118": "S117 1.43"}, "bader_charges_e": {"O94": -1.4, "O118": -1.37}, "gap_eV": {"r²SCAN+rVV10": 5.82, "HSE06-D3(BJ)": 6.91}, "band_edges_from_the_vacuum_eV": {"r²SCAN+rVV10": {"highest_filled": -7.47, "lowest_empty": -1.65}, "HSE06-D3(BJ)": {"highest_filled": -8.34, "lowest_empty": -1.43}}, "dipole_e_Å": -0.32}, "the free molecule": {"bonded_neighbours_Å": {"O132": "H133 0.96, H134 0.96", "H133": "O132 0.96", "H134": "O132 0.96"}, "bader_charges_e": {"O132": -1.13, "H133": 0.57, "H134": 0.57}, "homo_lumo_gap_eV": {"r²SCAN+rVV10": 7.22, "HSE06-D3(BJ)": 7.97}}, "the bound molecule": {"bonded_neighbours_Å": {"O94": "S93 1.44", "O118": "S117 1.43", "O132": "H133 0.97, H134 0.97", "H133": "O132 0.97", "H134": "O132 0.97"}, "bader_charges_e": {"O94": -1.41, "O118": -1.38, "O132": -1.2, "H133": 0.59, "H134": 0.6, "sum over the atoms from the gas": -0.01}, "gap_eV": {"r²SCAN+rVV10": 5.39, "HSE06-D3(BJ)": 6.59}, "dipole_e_Å": -0.36}}, "vibrations": {"method": "r²SCAN+rVV10, harmonic, with imaginary wavenumbers written as negative", "moving_atoms": "H2O3", "zero_point_energy_less_the_reactants_eV": 0.09, "wavenumbers_per_cm": [3782, 3701, 1650, 1037, 1012, 503, 478, 379, 345, 336, 327, 325, 133, 105, 78]}, "positions_Å": "S93 12.32 0.29 16.45; O94 13.21 0.14 15.32; S117 18.48 2.55 17.50; O118 17.07 2.83 17.39; O132 14.95 2.60 15.40; H133 14.54 1.74 15.27; H134 15.60 2.46 16.11"}, "reactions": [{"sort": "the group's replacement by the co-reactant", "equation": "CH₃O₃S* + H₂O → MeSO₃H + OH*", "reacting_bonds": {"where_the_path's_search_began": "at a Si atom bonded to four O, for the third molecule that was tried", "bonds_to_form": ["H133–O102", "O132–Si79"], "bonds_to_break": ["O132–H133", "O103–Si79"]}, "outcome": "One saddle was found on the path. The product has a lower form, which a learned potential found and DFT relaxed, and the way to it wasn't calculated.", "values": [{"quantity": "barrier, from the bound molecule to the highest saddle", "eV": {"r²SCAN+rVV10": 0.9, "HSE06-D3(BJ)": 1.05, "optB88-vdW": 1.02, "rev-vdW-DF2": 0.97, "ωB97M-V": 0.95}, "agreement": "The slab's 5 methods with dispersion span 0.15 eV, or 17% of r²SCAN+rVV10's value."}, {"quantity": "energy of the highest saddle, from the reactants apart", "eV": {"r²SCAN+rVV10": 0.3, "HSE06-D3(BJ)": 0.47, "optB88-vdW": 0.39, "rev-vdW-DF2": 0.43, "ωB97M-V": 0.37}, "agreement": "The slab's 5 methods with dispersion agree on the sign, and span 0.17 eV, or 57% of r²SCAN+rVV10's value."}, {"quantity": "reaction energy with all the products on the surface, from the reactants apart", "eV": {"r²SCAN+rVV10": -0.33, "HSE06-D3(BJ)": -0.18, "optB88-vdW": -0.27, "rev-vdW-DF2": -0.15, "ωB97M-V": -0.32}, "agreement": "The slab's 5 methods with dispersion agree on the sign, and span 0.18 eV, or 55% of r²SCAN+rVV10's value."}, {"quantity": "reaction energy with the by-product in the gas, from the reactants apart", "eV": {"r²SCAN+rVV10": 0.47, "HSE06-D3(BJ)": 0.57, "optB88-vdW": 0.57, "rev-vdW-DF2": 0.43, "ωB97M-V": 0.56}, "agreement": "The slab's 5 methods with dispersion agree on the sign, and span 0.14 eV, or 30% of r²SCAN+rVV10's value."}, {"quantity": "the same, with the product in its settled form", "eV": {"r²SCAN+rVV10": 0.24, "HSE06-D3(BJ)": 0.3, "optB88-vdW": 0.31, "rev-vdW-DF2": 0.18, "ωB97M-V": 0.31}, "agreement": "The slab's 5 methods with dispersion agree on the sign, and span 0.13 eV, or 54% of r²SCAN+rVV10's value."}, {"quantity": "desorption energy of the by-product, which includes the surface's relaxation afterwards, with no barrier searched for", "eV": {"r²SCAN+rVV10": 0.8, "HSE06-D3(BJ)": 0.74, "optB88-vdW": 0.84, "rev-vdW-DF2": 0.58, "ωB97M-V": 0.87}, "agreement": "The slab's 5 methods with dispersion agree on the sign, and span 0.29 eV, or 36% of r²SCAN+rVV10's value."}], "states": [{"state": "the path's start", "is": "a minimum", "energy_eV": -0.29, "lengths_Å": {"H133–O102": 2.15, "O132–Si79": 3.08, "O132–H133": 0.96, "O103–Si79": 1.66}}, {"state": "the saddle", "is": "a saddle", "energy_eV": 0.3, "lengths_Å": {"H133–O102": 1.11, "O132–Si79": 1.75, "O132–H133": 1.31, "O103–Si79": 1.92}, "angles_deg": {"O132–H133–O102": 161, "H133–O132–Si79": 118, "O103–Si79–O132": 81}, "imaginary_wavenumber_per_cm": 143, "bonded_neighbours_Å": {"Si79": "O80 1.64, O70 1.67, O68 1.72, O132 1.75, O103 1.92", "O102": "H133 1.11, S101 1.52", "O103": "S101 1.50, Si79 1.92", "O132": "H134 0.96, Si79 1.75", "H133": "O102 1.11"}, "bader_charges_e": {"Si79": 3.33, "O102": -1.34, "O103": -1.47, "O132": -1.38, "H133": 0.66}, "gap_eV": {"r²SCAN+rVV10": 5.94, "HSE06-D3(BJ)": 7.04}, "dipole_e_Å": -0.11}, {"state": "the path's end", "is": "a minimum", "energy_eV": -0.33, "lengths_Å": {"H133–O102": 0.98, "O132–Si79": 1.63, "O132–H133": 1.86, "O103–Si79": 3.31}, "bonded_neighbours_Å": {"Si79": "O70 1.62, O80 1.63, O132 1.63, O68 1.65", "O102": "H133 0.98, S101 1.58", "O103": "S101 1.45", "O132": "H134 0.97, Si79 1.63", "H133": "O102 0.98"}, "bader_charges_e": {"Si79": 3.34, "O102": -1.27, "O103": -1.4, "O132": -1.46, "H133": 0.64}, "gap_eV": {"r²SCAN+rVV10": 5.56, "HSE06-D3(BJ)": 6.66}, "dipole_e_Å": -0.51}, {"state": "the surface after the step", "is": "a minimum", "lengths_Å": {"O132–Si79": 1.61}, "bonded_neighbours_Å": {"Si79": "O132 1.61, O70 1.62, O80 1.64, O68 1.66", "O132": "H134 0.96, Si79 1.61"}, "bader_charges_e": {"Si79": 3.34, "O132": -1.45}, "gap_eV": {"r²SCAN+rVV10": 5.74, "HSE06-D3(BJ)": 6.82}, "band_edges_from_the_vacuum_eV": {"r²SCAN+rVV10": {"highest_filled": -7.68, "lowest_empty": -1.94}, "HSE06-D3(BJ)": {"highest_filled": -8.55, "lowest_empty": -1.72}}, "dipole_e_Å": -0.56}, {"state": "the leaving gas", "is": "a molecule of CH₄SO₃", "lengths_Å": {"H133–O102": 0.97}, "bonded_neighbours_Å": {"O102": "H133 0.97, S101 1.61", "O103": "S101 1.42", "H133": "O102 0.97"}, "bader_charges_e": {"O102": -1.24, "O103": -1.37, "H133": 0.62}, "homo_lumo_gap_eV": {"r²SCAN+rVV10": 7.47, "HSE06-D3(BJ)": 8.05}}, {"state": "the settled product", "bonded_neighbours_Å": {"Si79": "O70 1.61, O132 1.62, O80 1.64, O68 1.65", "O132": "H134 0.97, Si79 1.62"}, "bader_charges_e": {"Si79": 3.34, "O132": -1.49}, "gap_eV": {"r²SCAN+rVV10": 5.82, "HSE06-D3(BJ)": 6.91}, "dipole_e_Å": -0.04}], "vibrations_at_its_top": {"method": "r²SCAN+rVV10, harmonic, with imaginary wavenumbers written as negative", "moving_atoms": "CH5O5SSi", "zero_point_energy_less_the_reactants_eV": 0.05, "wavenumbers_per_cm": [3792, 3182, 3174, 3065, 1800, 1444, 1440, 1415, 1330, 1308, 1108, 1015, 1006, 978, 963, 946, 941, 777, 681, 649, 621, 555, 552, 522, 501, 465, 434, 376, 345, 304, 256, 217, 204, 186, 139, 104, 74, 53, -130]}, "positions_Å": {"the saddle": "O68 11.76 6.08 13.53; O70 9.78 6.86 14.69; Si79 11.37 6.56 15.13; O80 12.16 7.97 15.42; C100 14.41 3.69 16.70; S101 12.80 4.07 16.16; O102 11.94 4.11 17.41; O103 12.86 5.48 15.66; O104 12.35 3.15 15.16; H105 14.79 4.49 17.33; H106 15.02 3.57 15.80; H107 14.35 2.74 17.23; O132 10.84 6.13 16.74; H133 11.33 5.03 17.27; H134 9.95 6.44 16.93", "the surface after the step": "O68 11.70 6.12 13.33; O70 9.71 6.77 14.90; Si79 11.29 6.46 14.91; O80 12.12 7.79 15.40; O132 11.74 5.27 15.89; H134 11.30 4.42 15.79"}}], "rates": {"about": "Rates are by transition-state theory, from each named method's energies on r²SCAN+rVV10's structures, with a value for each temperature. The spread is the range of the methods' logarithms. rev-vdW-DF2 and optB88-vdW are close kin, so their agreement shows little. Gases are ideal, with their translation, rigid rotation, symmetry number and spin. Calculated vibrations are r²SCAN+rVV10's harmonic ones, of the whole molecule and of the surface's light atoms that it engages. A small imaginary one counts as real, and any under 50 cm⁻¹ is raised to that. Every site is taken to cover 0.2 nm², to match the calculated one, to ignore its neighbours and to trap each molecule that strikes it while it's empty. Desorption follows from that by detailed balance. “At once” marks a constant over kT/h, about 10¹³ s⁻¹, where this theory fails and no spread is given. A reaction's rate is how fast an unreacted site is converted for good, if that were its only reaction. A layer's group that leaves as a molecule counts as lost only once it's in the gas. The rate includes the wait for a molecule, so it can't exceed the collisions, and methods that all reach that limit may still differ on the barrier. Tunnelling, other conformers and a weakly bound molecule's free gliding are left out, so the spread isn't the whole error. These are single steps on an ideal face, and not rates of growth.", "celsius": [150, 250, 350, 450], "gas_pressure_Pa": 10, "log10_collisions_with_a_site_per_second": [4.8, 4.7, 4.7, 4.7], "the_whole_molecule": {"vibrations": "calculated", "entropy_of_adsorption_J_per_mol_K_at_250_C_and_1_bar": -130, "desorption": {"log10_prefactor_per_second_at_250_C": 15.3, "arrhenius_activation_energy_eV_at_250_C": {"r²SCAN+rVV10": 0.49, "rev-vdW-DF2": 0.43, "optB88-vdW": 0.52, "HSE06-D3(BJ)": 0.46, "ωB97M-V": 0.47}, "log10_rate_constant_per_second": {"r²SCAN+rVV10": [9.4, 10.6, 11.3, 11.8], "rev-vdW-DF2": [10.2, 11.2, 11.8, 12.3], "optB88-vdW": [9.1, 10.3, 11.1, 11.6], "HSE06-D3(BJ)": [9.8, 10.9, 11.5, 12.0], "ωB97M-V": [9.7, 10.8, 11.5, 12.0], "spread": [1.1, 0.9, 0.7, 0.7]}}, "log10_share_of_sites_taken_if_it_did_not_react": {"r²SCAN+rVV10": [-4.7, -5.8, -6.6, -7.2], "rev-vdW-DF2": [-5.4, -6.4, -7.1, -7.6], "optB88-vdW": [-4.3, -5.6, -6.4, -7.0], "HSE06-D3(BJ)": [-5.0, -6.1, -6.9, -7.4], "ωB97M-V": [-4.9, -6.0, -6.8, -7.3], "spread": [1.1, 0.8, 0.7, 0.6]}}, "reactions": [{"equation": "CH₃O₃S* + H₂O → MeSO₃H + OH*", "vibrations": "calculated", "over_its_transition_state_from_the_bound_molecule": {"log10_prefactor_per_second_at_250_C": 10.6, "arrhenius_activation_energy_eV_at_250_C": {"r²SCAN+rVV10": 0.81, "rev-vdW-DF2": 0.88, "optB88-vdW": 0.93, "HSE06-D3(BJ)": 0.96, "ωB97M-V": 0.86}, "log10_rate_constant_per_second": {"r²SCAN+rVV10": [0.9, 2.8, 4.0, 4.9], "rev-vdW-DF2": [0.0, 2.1, 3.4, 4.4], "optB88-vdW": [-0.4, 1.7, 3.1, 4.1], "HSE06-D3(BJ)": [-0.9, 1.3, 2.8, 3.9], "ωB97M-V": [0.3, 2.3, 3.6, 4.6], "spread": [1.8, 1.5, 1.2, 1.0]}}, "log10_reverse_rate_constant_per_second": {"r²SCAN+rVV10": [5.2, 6.4, 7.2, 7.9], "rev-vdW-DF2": [5.7, 6.8, 7.6, 8.2], "optB88-vdW": [4.8, 6.1, 7.0, 7.6], "HSE06-D3(BJ)": [4.9, 6.2, 7.0, 7.7], "ωB97M-V": [4.4, 5.8, 6.8, 7.4], "spread": [1.3, 1.0, 0.8, 0.8]}, "desorption_of_its_by_product": {"log10_prefactor_per_second_at_250_C": 17.7, "arrhenius_activation_energy_eV_at_250_C": {"r²SCAN+rVV10": 0.69, "optB88-vdW": 0.73, "HSE06-D3(BJ)": 0.63, "ωB97M-V": 0.76}, "log10_rate_constant_per_second": {"r²SCAN+rVV10": [9.5, 11.1, 12.1, 12.9], "rev-vdW-DF2": [12.1, "at once", "at once", "at once"], "optB88-vdW": [9.0, 10.7, 11.8, 12.6], "HSE06-D3(BJ)": [10.2, 11.6, 12.6, "at once"], "ωB97M-V": [8.6, 10.4, 11.6, 12.4], "spread": [3.5, null, null, null]}}, "log10_chance_that_a_colliding_molecule_reacts_before_it_leaves": {"r²SCAN+rVV10": [-8.5, -7.8, -7.3, -6.9], "rev-vdW-DF2": [-10.1, -9.1, -8.4, -7.8], "optB88-vdW": [-9.6, -8.6, -8.0, -7.5], "HSE06-D3(BJ)": [-10.6, -9.5, -8.7, -8.1], "ωB97M-V": [-9.4, -8.5, -7.9, -7.4], "spread": [2.1, 1.7, 1.4, 1.2]}, "log10_rate_per_site_per_second": {"r²SCAN+rVV10": [-3.7, -3.1, -2.6, -2.2], "rev-vdW-DF2": [-5.4, -4.4, -3.7, -3.2], "optB88-vdW": [-4.8, -3.9, -3.3, -2.9], "HSE06-D3(BJ)": [-5.9, -4.8, -4.0, -3.5], "ωB97M-V": [-4.6, -3.8, -3.2, -2.7], "spread": [2.2, 1.7, 1.4, 1.3]}}]}, "notes_on_the_results": {"doubts": ["The layer is crowded, in that its weakest molecule gains 0.5 eV less than a lone one in r²SCAN+rVV10. Any one molecule's loss can relieve that, so a fast loss may only thin the layer."]}, "run_times": ["r²SCAN+rVV10 relaxation, with the learned potential PET-MAD choosing the steps, 6 runs (125 to 134 atoms): 55 to 122 s each on 16 vCPUs (AMD EPYC).", "r²SCAN+rVV10 single point, with a search for lower electronic states, 9 runs (125 to 134 atoms): 52 to 101 s each on 16 vCPUs (AMD EPYC).", "r²SCAN+rVV10 relaxation of a molecule in the DFT code, with the learned potential PET-MAD choosing the steps, 2 runs (3 to 9 atoms): 14 to 22 s each on 8 vCPUs (AMD EPYC).", "r²SCAN+rVV10 single point of a molecule in the DFT code, with a search for lower electronic states, 2 runs (3 to 9 atoms): 15 to 38 s each on 8 vCPUs (AMD EPYC, Intel Xeon).", "search for the step's paths with the learned potential PET-MAD and D3(BJ) (134 atoms): 3,077 s on 32 vCPUs (Intel Xeon).", "r²SCAN+rVV10 search for saddles and their ends in the DFT code, with the learned potential PET-MAD choosing the steps (134 atoms): 1,180 s on 16 vCPUs (Intel Xeon).", "anneals by molecular dynamics, and relaxations with a learned potential, and not DFT (125 atoms): 24 s on one shared H100.", "rev-vdW-DF2 single point, with a search for lower electronic states, 2 runs (125 to 131 atoms): 57 to 71 s each on 16 vCPUs (AMD EPYC).", "optB88-vdW single point, with a search for lower electronic states, 2 runs (125 to 131 atoms): 64 to 77 s each on 16 vCPUs (AMD EPYC).", "HSE06-D3(BJ) single point, with a search for lower electronic states, 2 runs (125 to 131 atoms): 13 to 18 s each on one H200.", "ωB97M-V single point, with a search for lower electronic states, 2 runs (125 to 131 atoms): 34 to 36 s each on one H200.", "rev-vdW-DF2 single point of a molecule in the DFT code, with a search for lower electronic states, 2 runs (3 to 9 atoms): 9 to 50 s each on 8 vCPUs (AMD EPYC, Intel Xeon).", "optB88-vdW single point of a molecule in the DFT code, with a search for lower electronic states, 2 runs (3 to 9 atoms): 16 to 49 s each on 8 vCPUs (AMD EPYC, Intel Xeon).", "HSE06-D3(BJ) single point of a molecule in the DFT code, with a search for lower electronic states, 2 runs (3 to 9 atoms): 10 to 23 s each on 8 vCPUs (AMD EPYC, Intel Xeon).", "ωB97M-V single point of a molecule in the DFT code, with a search for lower electronic states, 2 runs (3 to 9 atoms): 44 to 51 s each on 8 vCPUs (AMD EPYC).", "rev-vdW-DF2 single points on 4 structures in the DFT code, with a search for lower electronic states (134 atoms): 227 s on 16 vCPUs (AMD EPYC).", "optB88-vdW single points on 4 structures in the DFT code, with a search for lower electronic states (134 atoms): 354 s on 16 vCPUs (AMD EPYC).", "HSE06-D3(BJ) single points on 4 structures in the DFT code, with a search for lower electronic states (134 atoms): 72 s on one H200.", "ωB97M-V single points on 4 structures in the DFT code, with a search for lower electronic states (134 atoms): 135 s on one H200.", "r²SCAN+rVV10 force constants by finite differences in the DFT code, 9 runs (125 to 134 atoms): 175 to 1,589 s each on 16 vCPUs (AMD EPYC).", "r²SCAN+rVV10 force constants by finite differences in the DFT code, 2 runs (3 to 9 atoms): 57 to 212 s each on 8 vCPUs (AMD EPYC)."]}